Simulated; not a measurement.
{"formula": "C4H4Al2Br6N2", "space_group": "P2_1/c", "property": "orbital make-up of the electronic states", "method": {"name": "r²SCAN+rVV10, with Löwdin's projections of the states", "program": "our DFT code", "known_error": "In our tests on 61 crystals, our DFT code and VASP agreed within 0.05 eV on a centre and 1 point on a share nine times in ten, but another choice of orbitals often changes a share by 10 to 60% of itself, and typically moves a centre by 0.1 eV, or by 0.3 for an early metal's d and 0.7 for a metal's p."}, "notes": ["Our DFT code projects the states on free atoms' orbitals, made orthogonal by Löwdin's method, and our own script averages over energy, so counts and shares are approximate.", "A shell's centre is the mean energy of the middle 80% of its filled states, over all its element's atoms, and its marks are the means around their 10% and 90% points. Its count includes its share of the bonds, so a formally empty shell has one too.", "What a shell has below the lowest energy that is counted, as in the 2s bands of N, O and F, is left out, so its count can be short.", "Energies are from the valence-band top, and states are counted down to −12 eV. A shell may have gaps between its marks, so its centre is a mean and needn't be a level. Weight in a distant band can pull a mark far out, and the centre too.", "The shares of the highest filled and the lowest empty state are means over any states that are degenerate with them. Those within 0.3 eV can differ, since a flatter band nearby can outweigh that state.", "The rest of the states lies in shells that aren't named, such as most elements' outer s, or in no orbital, as between the atoms.", "These states are calculated without spin–orbit coupling, which would split Br 4p.", "The remaining notes are on the crystal's structure and ground state.", "In a crystal of molecules, the gap in r²SCAN+rVV10 was typically 35 to 45% narrower than by G₀W₀ in our tests."], "values": {"filled_shells": {"Al 3p": {"electrons_per_atom": 1.0, "centre_eV": -2.35, "lower_mark_eV": -5.1, "upper_mark_eV": -1.1}, "C 2p": {"electrons_per_atom": 2.4, "centre_eV": -5.41, "lower_mark_eV": -8.8, "upper_mark_eV": -1.9}, "N 2p": {"electrons_per_atom": 3.1, "centre_eV": -5.44, "lower_mark_eV": -8.7, "upper_mark_eV": -2.7}, "H 1s": {"electrons_per_atom": 0.6, "centre_eV": -6.1, "lower_mark_eV": -8.6, "upper_mark_eV": -4.0}, "Br 4p": {"electrons_per_atom": 5.4, "centre_eV": -1.17, "lower_mark_eV": -2.9, "upper_mark_eV": -0.2}}, "shares_within_0.3_eV_of_the_valence_band_top_percent": {"Br 4p": 98, "Al 3p": 1, "the rest": 1}, "shares_within_0.3_eV_of_the_conduction_band_bottom_percent": {"N 2p": 49, "C 2p": 44, "Br 4p": 3, "Al 3p": 1, "the rest": 3}, "shares_of_the_highest_filled_state_percent": {"Br 4p": 96, "Al 3p": 1, "N 2p": 1, "the rest": 2}, "shares_of_the_lowest_empty_state_percent": {"N 2p": 48, "C 2p": 44, "Br 4p": 3, "Al 3p": 2, "the rest": 3}}, "structure": {"cell": {"a": 7.053, "b": 15.518, "c": 7.467, "beta": 117.78}, "sites": [["Al", "4e", 0.2403, 0.1249, 0.2962], ["C", "4e", 0.0684, 0.0797, 0.5714], ["C", "4e", 0.0379, 0.5297, 0.8506], ["N", "4e", 0.1052, 0.0498, 0.422], ["H", "4e", 0.1245, 0.144, 0.6285], ["H", "4e", 0.0706, 0.5538, 0.7315], ["Br", "4e", 0.0588, 0.6848, 0.4584], ["Br", "4e", 0.4081, 0.0311, 0.1809], ["Br", "4e", 0.4607, 0.2135, 0.5473]], "relaxed_in": "r²SCAN+rVV10", "starting_structure": "a measured one from the Crystallography Open Database"}, "ground_state": {"method": "r²SCAN+rVV10", "program": "our DFT code", "energy_above_hull_meV_per_atom": 149, "magnetic_order": "none"}, "run_times": {"this_property": ["Our DFT code, r²SCAN+rVV10 single point with density of states (36 atoms, 48 k-points, 324-point k-mesh for the density of states): 1.7 min on 16 vCPUs (Intel Xeon)."]}}